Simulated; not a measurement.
{"formula": "K8ThMo6O24", "space_group": "P-1", "property": "Bader charges", "method": {"name": "r²SCAN, with Bader's analysis of the density", "program": "our DFT code", "known_error": "In our tests on over 100 crystals, our DFT code's and VASP's mean charges of an element differed by 0.01 e in the median, and by about 0.3 e at most, in perchlorates, where our DFT code's match a calculation with all the electrons."}, "notes": ["Sites are numbered by element in the order of the structure's list, and are given only where an element's atoms differ by 0.05 e or more.", "A Bader charge is not an oxidation state: in a salt it's usually smaller, and in an alloy it also counts how the atoms share the space.", "Our own script averages the atoms' charges, and gives any maximum of the density on a bond between two like atoms of a non-metal or metalloid to those atoms.", "The values leave out spin–orbit coupling.", "The remaining notes are on the crystal's structure and ground state.", "In a wide-gap oxide of Ti, V, Nb, Ta, Mo or W, the gap in r²SCAN is typically 0 to 15% below the measured edge of absorption, by our tests."], "values": {"mean_charges_e": {"K": 0.88, "Th": 2.86, "Mo": 2.68, "O": -1.08}, "charges_of_unlike_sites_e": {"O1": -1.06, "O2": -1.03, "O3": -1.04, "O4": -1.13, "O5": -1.06, "O6": -1.04, "O7": -1.12, "O8": -1.03, "O9": -1.05, "O10": -1.18, "O11": -1.05, "O12": -1.07, "O13": -1.07, "O14": -1.18, "O15": -1.04, "O16": -1.12, "O17": -1.13, "O18": -1.06, "O19": -1.04, "O20": -1.06, "O21": -1.05, "O22": -1.18, "O23": -1.04, "O24": -1.18}, "mean_basin_volumes_Å3": {"K": 19.3, "Th": 17.2, "Mo": 11.0, "O": 17.2}}, "structure": {"cell": {"a": 10.254, "b": 10.264, "c": 14.49, "alpha": 75.76, "beta": 83.06, "gamma": 61.76}, "sites": [["K", "2i", 0.0053, 0.1436, 0.0447], ["K", "2i", 0.0099, 0.3458, 0.4591], ["K", "2i", 0.0202, 0.7476, 0.2471], ["K", "2i", 0.3105, 0.7046, 0.4521], ["K", "2i", 0.3241, 0.4867, 0.0496], ["K", "2i", 0.3274, 0.1804, 0.9582], ["K", "2i", 0.3319, 0.0764, 0.252], ["K", "2i", 0.3352, 0.9917, 0.5517], ["Th", "2i", 0.3057, 0.5687, 0.7495], ["Mo", "2i", -0.0014, 0.9482, 0.6483], ["Mo", "2i", 0.0015, 0.5516, 0.8543], ["Mo", "2i", 0.3258, 0.3872, 0.3436], ["Mo", "2i", 0.331, 0.8937, 0.8448], ["Mo", "2i", 0.3354, 0.2988, 0.6437], ["Mo", "2i", 0.3496, 0.7714, 0.1445], ["O", "2i", 0.003, 0.1213, 0.6045], ["O", "2i", 0.0041, 0.3757, 0.8956], ["O", "2i", 0.0386, 0.073, 0.2298], ["O", "2i", 0.0489, 0.5944, 0.7304], ["O", "2i", 0.1445, 0.0486, 0.4092], ["O", "2i", 0.1538, 0.3051, 0.1039], ["O", "2i", 0.1648, 0.5381, 0.8985], ["O", "2i", 0.1758, 0.3014, 0.611], ["O", "2i", 0.1764, 0.0252, 0.8962], ["O", "2i", 0.179, 0.793, 0.6294], ["O", "2i", 0.1942, 0.5168, 0.408], ["O", "2i", 0.2017, 0.787, 0.0851], ["O", "2i", 0.2499, 0.4279, 0.2315], ["O", "2i", 0.2969, 0.7404, 0.832], ["O", "2i", 0.3077, 0.7525, 0.266], ["O", "2i", 0.3262, 0.4826, 0.5995], ["O", "2i", 0.3421, 0.3002, 0.7672], ["O", "2i", 0.3648, 0.9895, 0.7341], ["O", "2i", 0.3538, 0.2052, 0.4019], ["O", "2i", 0.3741, 0.934, 0.1029], ["O", "2i", 0.4875, 0.8194, 0.9157], ["O", "2i", 0.4869, 0.4038, 0.8708], ["O", "2i", 0.4968, 0.1661, 0.5985], ["O", "2i", 0.5003, 0.3959, 0.3336]], "relaxed_in": "r²SCAN", "starting_structure": "a measured one from the Crystallography Open Database"}, "ground_state": {"method": "r²SCAN", "program": "our DFT code", "energy_above_hull_meV_per_atom": 2, "magnetic_order": "none"}, "run_times": {"this_property": ["Our DFT code, r²SCAN single point with Bader charges (78 atoms, 32 k-points): 3.5 min on 16 vCPUs (Intel Xeon)."]}}